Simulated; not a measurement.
{"formula": "Mg4RhAu", "space_group": "C2/m", "property": "Bader charges", "method": {"name": "r²SCAN, with Bader's analysis of the density", "program": "our DFT code", "known_error": "In our tests on over 100 crystals, our DFT code's and VASP's mean charges of an element differed by 0.01 e in the median, and by about 0.3 e at most, in perchlorates, where our DFT code's match a calculation with all the electrons."}, "notes": ["A Bader charge is not an oxidation state: in a salt it's usually smaller, and in an alloy it also counts how the atoms share the space.", "Our own script averages the atoms' charges, and gives any maximum of the density on a bond between two like atoms of a non-metal or metalloid to those atoms.", "Electrons between the atoms, as in an electride, count as an atom's unless the density has a maximum there.", "The values leave out spin–orbit coupling."], "structure": {"cell": {"a": 10.507, "b": 3.265, "c": 6.556, "beta": 108.23}, "sites": [["Mg", "4i", 0.3524, 0, 0.6877], ["Mg", "4i", 0.3533, 0, 0.1653], ["Rh", "2a", 0, 0, 0], ["Au", "2c", 0, 0, 0.5]], "relaxed_in": "r²SCAN", "starting_structure": "a calculated one from the Alexandria database"}, "values": {"mean_charges_e": {"Mg": 1.47, "Rh": -3.27, "Au": -2.6}, "mean_basin_volumes_Å3": {"Mg": 7.0, "Rh": 40.3, "Au": 38.3}}, "ground_state": {"method": "r²SCAN", "program": "our DFT code", "energy_above_hull_meV_per_atom": 37, "magnetic_order": "none"}, "run_times": {"this_property": ["Our DFT code, r²SCAN single point with Bader charges (6 atoms, 972 k-points): 32 s on 4 vCPUs (AMD EPYC)."]}}